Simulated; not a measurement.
{"formula": "YCoSb2", "space_group": "P4/nmm", "property": "orbital make-up of the electronic states", "method": {"name": "r²SCAN, with Löwdin's projections of the states", "program": "our DFT code", "known_error": "In our tests on 61 crystals, our DFT code and VASP agreed within 0.05 eV on a centre and 1 point on a share nine times in ten, but another choice of orbitals often changes a share by 10 to 60% of itself, and typically moves a centre by 0.1 eV, or by 0.3 for an early metal's d and 0.7 for a metal's p."}, "notes": ["Our DFT code projects the states on free atoms' orbitals, made orthogonal by Löwdin's method, and our own script averages over energy, so counts and shares are approximate.", "A shell's centre is the mean energy of the middle 80% of its filled states, over all its element's atoms, and its marks are the means around their 10% and 90% points. Its count includes its share of the bonds, so a formally empty shell has one too.", "Energies are from the Fermi level, and states are counted down to −12 eV, or −17 for Y 4d, Sb 5s and Sb 5p. A shell may have gaps between its marks, so its centre is a mean and needn't be a level. Weight in a distant band can pull a mark far out, and the centre too.", "Densities of states are of both spins, and are converged to about 5%, except beside narrow peaks and in dips. Those at the Fermi level are averaged over about 0.1 eV, so beside a steep edge they take in its tail.", "The rest of the states lies in shells that aren't named, such as most elements' outer s, or in no orbital, as between the atoms. Most metals' empty p shells aren't projected on, so their neighbours' counts and shares take in part of that weight.", "The d shell of Y is wide enough to take in part of the neighbours' states, so its weight in the filled states and at the Fermi level can be too high.", "These states are calculated without spin–orbit coupling, which would split Sb 5p.", "The remaining notes are on the crystal's structure and ground state.", "r²SCAN puts the magnetic metals Cr, Fe and Co too low in energy beside many of their compounds, so one that has been made can seem unstable, most of all where that element is among its competing phases.", "r²SCAN can give a metal moments that are too large, or that the real one lacks, and can choose the wrong order."], "caution": "The crystal's structure or ground state is in some doubt; see the notes after the results.", "values": {"filled_shells": {"Y 4d": {"electrons_per_atom": 2.2, "centre_eV": -2.81, "lower_mark_eV": null, "upper_mark_eV": -0.6}, "Co 3d": {"electrons_per_atom": 8.0, "centre_eV": -2.0, "lower_mark_eV": -3.8, "upper_mark_eV": -0.7}, "Sb 5s": {"electrons_per_atom": 1.6, "centre_eV": -9.83, "lower_mark_eV": -11.5, "upper_mark_eV": -5.0}, "Sb 5p": {"electrons_per_atom": 3.5, "centre_eV": -3.44, "lower_mark_eV": -6.1, "upper_mark_eV": -1.1}}, "states_at_the_fermi_level_per_eV_per_atom": 0.37, "mean_states_per_eV_per_atom_in_ranges_from_the_fermi_level": {"−1.5 to 0 eV": 0.82, "−0.3 to 0 eV": 0.41, "0 to 0.3 eV": 0.37, "0 to 1.5 eV": 0.45}, "shares_at_the_fermi_level_percent": {"Sb 5p": 35, "Co 3d": 34, "Y 4d": 20, "Sb 5s": 5, "the rest": 6}, "states_at_the_fermi_level_per_eV_per_atom_of_its_element": {"Y 4d": 0.31, "Co 3d": 0.51, "Sb 5s": 0.034, "Sb 5p": 0.26}}, "structure": {"origin_choice": 2, "cell": {"a": 4.337, "c": 9.475}, "sites": [["Y", "2c", 0.25, 0.25, 0.2379], ["Co", "2a", 0.75, 0.25, 0], ["Sb", "2b", 0.75, 0.25, 0.5], ["Sb", "2c", 0.25, 0.25, 0.8608]], "relaxed_in": "r²SCAN", "starting_structure": "a calculated one from the Alexandria database"}, "ground_state": {"method": "r²SCAN", "program": "our DFT code", "energy_above_hull_meV_per_atom": 110, "magnetic_order": "antiferromagnetic"}, "notes_on_the_results": {"notes": ["Part of Y 4d lies far down, among the s bands, which pull its lower mark down to −8.4 eV, so that isn't given as a value.", "Within 1.5 eV of the Fermi level the density of states, per eV and atom and averaged over about 0.1 eV, is highest (1.19) at −1.40 eV. Within 1.5 eV of the Fermi level it is lowest (0.23) at +1.45 eV.", "The remaining notes are on the crystal's structure and ground state.", "In its magnetic order, a distortion shifts atoms by up to 0.03 Å, which is averaged out in the structure that is given."]}, "run_times": {"this_property": ["Our DFT code, r²SCAN single point with density of states (32 atoms, 96 k-points, 539-point k-mesh for the density of states, spin-polarised): 4.3 min on 16 vCPUs (Intel Xeon)."]}}